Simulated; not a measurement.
{"formula": "Yb2(C2O4)(HPO3)2·4H2O", "space_group": "P-1", "property": "Bader charges", "method": {"name": "r²SCAN, with Bader's analysis of the density", "program": "our DFT code", "known_error": "In our tests on over 100 crystals, our DFT code's and VASP's mean charges of an element differed by 0.01 e in the median, and by about 0.3 e at most, in perchlorates, where our DFT code's match a calculation with all the electrons."}, "notes": ["Sites are numbered by element in the order of the structure's list, and are given only where an element's atoms differ by 0.05 e or more.", "A Bader charge is not an oxidation state: in a salt it's usually smaller, and in an alloy it also counts how the atoms share the space.", "Our own script averages the atoms' charges, and gives any maximum of the density on a bond between two like atoms of a non-metal or metalloid to those atoms.", "The values leave out spin–orbit coupling.", "The remaining notes are on the crystal's structure and ground state.", "r²SCAN binds trivalent Yb too weakly, by about 0.6 eV for each Yb atom beyond its usual error, and divalent YbCl₂ by 0.4, in our tests against measurement. It also puts Yb's filled 4f levels too high, which narrows the gap of a compound of divalent Yb or closes it.", "Beside the open 4f shell of trivalent Ce, Eu or Yb, the gap in r²SCAN usually opens at the 4f levels, and was 4 to 8 times too narrow in our tests on five oxides.", "With spin–orbit coupling a gap in r²SCAN is usually too narrow, so it needn't be nearer the real one than the gap without.", "r²SCAN can choose the wrong magnetic order, or give one to a crystal that really has none."], "caution": "The crystal's structure or ground state is in some doubt; see the notes after the results.", "values": {"mean_charges_e": {"Yb": 2.29, "H": 0.39, "C": 1.76, "P": 3.67, "O": -1.38}, "charges_of_unlike_sites_e": {"H1": 0.65, "H2": 0.66, "H3": -0.58, "H4": 0.61, "H5": 0.62, "O1": -1.28, "O2": -1.27, "O3": -1.54, "O4": -1.53, "O5": -1.3, "O6": -1.23, "O7": -1.54}, "mean_basin_volumes_Å3": {"Yb": 11.9, "H": 3.4, "C": 4.6, "P": 3.7, "O": 16.0}}, "structure": {"cell": {"a": 6.391, "b": 6.794, "c": 7.49, "alpha": 110.76, "beta": 94.76, "gamma": 91}, "sites": [["Yb", "2i", 0.1239, 0.2199, 0.4338], ["H", "2i", 0.1695, 0.5164, 0.8153], ["H", "2i", 0.2766, 0.3208, 0.8532], ["H", "2i", 0.3903, 0.7082, 0.2922], ["H", "2i", 0.5481, 0.1549, 0.9346], ["H", "2i", 0.5436, 0.7612, 0.8694], ["C", "2i", 0.0681, 0.9092, -0.0002], ["P", "2i", 0.3317, 0.7438, 0.4757], ["O", "2i", 0.0662, 0.7591, 0.8421], ["O", "2i", 0.1699, 0.9247, 0.1541], ["O", "2i", 0.1788, 0.5634, 0.4651], ["O", "2i", 0.1975, 0.9399, 0.5349], ["O", "2i", 0.2003, 0.3677, 0.7572], ["O", "2i", 0.4242, 0.2152, 0.9952], ["O", "2i", 0.468, 0.2315, 0.3927]], "relaxed_in": "r²SCAN", "starting_structure": "a measured one from the Crystallography Open Database"}, "ground_state": {"method": "r²SCAN", "program": "our DFT code", "energy_above_hull_meV_per_atom": 109, "magnetic_order": "ferromagnetic", "kind_of_order_is_decided_in_this_method": false}, "notes_on_the_results": {"notes": ["The remaining notes are on the crystal's structure and ground state.", "The magnetic order is undecided, since the lowest states are too close to rank with confidence.", "The gap depends on the order: in r²SCAN and on the same k-points, another state, with opposed spins and no net moment, has a gap that is 0.10 eV wider."]}, "run_times": {"this_property": ["Our DFT code, r²SCAN single point with Bader charges (30 atoms, 144 k-points, spin-polarised): 1.7 min on 16 vCPUs (AMD EPYC)."]}}